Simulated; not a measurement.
{"formula": "Co3Zn2Ge", "space_group": "C2/m", "property": "magnetic ground state among collinear orders", "method": {"name": "r²SCAN", "program": "dft", "known_error": "On metals of V to Ni other than oxides and halides in our tests, it told rightly whether a magnet has a net moment or is an antiferromagnet in 82 of 96, made strong magnets' net moments 14% too large on average, and gave moments to 13 of 22 that have no magnetic order. Its competing phases and elements may have used any of our builds. Put on one zero, their energies agreed within 0.13 meV per atom in nine of ten, but about one magnetic run in fifty ended in another state."}, "notes": ["The moments are spins alone, and a site's is that within a sphere whose radius is about 0.4 of its atom's shortest bond.", "A label such as Co1 counts that element's sites, in the structure's order.", "r²SCAN puts the magnetic metals Cr, Fe and Co too low in energy beside many of their compounds, so one that has been made can seem unstable, most of all where that element is among its competing phases.", "Plain r²SCAN's moments in the antiferromagnetic metals that we tested were about right where the measured ones are large, but 1 to 2 μB too high where those are about 2 μB or less. Plain r²SCAN also gives moments, small or large, to many metals that have no magnetic order."], "caution": "Some of these results are doubtful; see the notes after them.", "values": {"magnetic_order": "antiferromagnetic", "kind_of_order_is_decided_in_this_method": true, "net_moment_μB_per_formula_unit": 0.0, "site_moments_μB": {"Co1": [1.17, -1.17], "Co2": [0.92, -0.92]}, "list_of_orders": [{"order": "the ground state's order (spins opposed in 2/3 of the Co2–Co2 pairs at 2.77 Å, 2/3 of the Co1–Co2 pairs at 2.89 Å and 2/3 of the Co1–Co1 pairs at 4.02 Å)", "energy_meV_per_magnetic_atom": -18.5}, {"order": "spins opposed in none of the Co2–Co2 pairs at 2.77 Å, all of the Co1–Co2 pairs at 2.89 Å and none of the Co1–Co1 pairs at 4.02 Å (0.5 to 1.0 μB on Co)", "energy_meV_per_magnetic_atom": 0}, {"order": "spins opposed in 2/3 of the Co1–Co1 pairs at 4.02 Å (0.9 μB on only 1/3 of the Co)", "energy_meV_per_magnetic_atom": 1.4}, {"order": "spins opposed in all of the Co2–Co2 pairs at 2.77 Å, all of the Co1–Co2 pairs at 2.89 Å and none of the Co1–Co1 pairs at 4.02 Å (0.2 to 0.9 μB on Co)", "energy_meV_per_magnetic_atom": 5.2}]}, "structure": {"cell": {"a": 7.094, "b": 3.965, "c": 4.963, "beta": 92.5}, "sites": [["Co", "2a", 0, 0, 0], ["Co", "4i", 0.3336, 0, 0.6515], ["Zn", "4i", 0.333, 0, 0.1492], ["Ge", "2c", 0, 0, 0.5]], "relaxed_in": "r²SCAN", "starting_structure": "a calculated one from the Alexandria database"}, "ground_state": {"method": "r²SCAN", "program": "dft", "energy_above_hull_meV_per_atom": 56}, "notes_on_the_results": {"notes": ["By their coarse meshes of k-points, the list's energies can be several meV off.", "The crystal's relaxation began in space group P-3m1 with 6 atoms in the primitive cell, and didn't keep that symmetry.", "Spins are opposed in all of the Co2–Co2 pairs at 2.73 Å and in all of the Co1–Co2 pairs at 2.85 Å. The spins form alternating (101) layers, 2.0 Å apart.", "This is the lowest state found from ten collinear starts. The list's distances and energies, per Co, are from rougher runs with fewer k-points, on the structure relaxed from parallel spins. With the two compared states relaxed and with the full k-points, this state lies 30 meV per Co below the state that parallel spins led to. Some spins of a parallel start turned over by themselves, so there is no relaxed parallel state to compare with. The list leaves out further states, from +1.9 up."]}}